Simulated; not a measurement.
{"formula": "ScMgPdGa", "space_group": "F-43m", "property": "core-level binding energy in X-ray photoemission", "of": {"line": "Pd 3d5/2"}, "method": {"name": "HSE06 without the valence electrons' spin–orbit coupling, with a core electron lifted to the Fermi level on one atom in a supercell of 32 atoms, and the valence electrons relaxed (ΔSCF)", "program": "dft", "known_error": "In our tests without moments, this calculation in HSE06 put 15 measured lines of elements past Ti too low by 0.4 to 2.8 eV, so only differences between one element's crystals should be set against measurements."}, "notes": ["The energies are the calculation's own, with no measured line to set their scale. In the supercell, the DFT code's search for a lower state of the electrons was off. Satellites, vibrations and surfaces are left out."], "values": {"binding_energy_from_the_fermi_level_eV": 334.19, "counted_from": "the Fermi level"}, "structure": {"cell": {"a": 6.53}, "sites": [["Sc", "4a", 0, 0, 0], ["Mg", "4b", 0.5, 0.5, 0.5], ["Pd", "4c", 0.25, 0.25, 0.25], ["Ga", "4d", 0.75, 0.75, 0.75]], "relaxed_in": "r²SCAN", "starting_structure": "a calculated one from the Alexandria database"}, "ground_state": {"method": "r²SCAN", "program": "dft", "energy_above_hull_meV_per_atom": 45, "magnetic_order": "none"}, "notes_on_the_results": {"notes": ["The same calculation in plain r²SCAN gives 336.50 eV. Part of that difference is the core's own, and alike in all of the element's crystals."]}, "run_times": {"this_property": ["HSE06 single point (4 atoms, 8×8×8 k-mesh): 10 s on 16 vCPUs (AMD EPYC).", "HSE06 ΔSCF core-level binding energy from a ground state and a spin-polarised core-hole run (32 atoms, 4×4×4 k-mesh): 65 min on 16 vCPUs (Intel Xeon).", "r²SCAN single point (4 atoms, 8×8×8 k-mesh): 7 s on 4 vCPUs (Intel Xeon).", "r²SCAN ΔSCF core-level binding energy from a ground state and a spin-polarised core-hole run (32 atoms, 4×4×4 k-mesh): 86 s on 16 vCPUs (Intel Xeon).", "Together these used 18 vCPU-hours."]}}